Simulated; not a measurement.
{"formula": "SbBO4", "space_group": "I4_1/amd", "property": "dielectric response", "method": {"name": "r²SCAN perturbation theory, at 0 K", "program": "dft", "known_error": "In our tests against measurements, in r²SCAN, electronic permittivities of main-group and closed-shell compounds were typically 4% too high (65 crystals), and static ones under 20 were 4% off (85, mostly measured at room temperature)."}, "notes": ["The indices and the reflectance, at normal incidence, hold well below the gap and above the vibrations, and the polarisability is by Clausius and Mossotti's relation. A single permittivity is a mean over directions, and the single index and the reflectance follow from the mean electronic permittivity. The principal indices are listed lowest first, and the birefringence is their spread.", "Tensors have x along a and y in the plane of a and b, and a Born tensor is that of the atom at its site's listed position, with a row for each direction of the field.", "The listed frequencies are harmonic, at Γ and transverse, with each degenerate set given once. Stability away from Γ wasn't calculated.", "The values leave out spin–orbit coupling.", "The remaining notes are on the crystal's structure and ground state.", "The gap in r²SCAN is typically 20 to 30% too narrow, by our tests."], "values": {"static_permittivity": 11.9, "electronic_permittivity": 4.15, "ionic_permittivity": 7.77, "refractive_index": 2.04, "principal_refractive_indices": [2.022, 2.046, 2.046], "birefringence": 0.023, "reflectance_below_the_gap": 0.117, "electronic_polarisability_Å3_per_formula_unit": 6.59, "static_permittivity_tensor": [[12.3, 0, 0], [0, 12.3, 0], [0, 0, 11.1]], "electronic_permittivity_tensor": [[4.18, 0, 0], [0, 4.18, 0], [0, 0, 4.09]], "born_charges_e": [{"site": "Sb", "mean": 5.43, "tensor": [[5.55, 0, 0], [0, 5.55, 0], [0, 0, 5.18]]}, {"site": "B", "mean": 2.71, "tensor": [[2.29, 0, 0], [0, 2.29, 0], [0, 0, 3.54]]}, {"site": "O", "mean": -2.03, "tensor": [[-1.19, 0, 0], [0, -2.74, -0.53], [0, -0.31, -2.18]]}], "infrared_active_frequencies_cm-1": [286, 416, 486, 547, 802, 807, 939], "permittivity_that_each_adds": [4.03, 1.8, 0.02, 0.24, 0.0, 1.14, 0.54], "other_optical_frequencies_cm-1": [152, 198, 230, 267, 294, 299, 414, 454, 586, 630, 676, 710, 860, 917, 929, 961, 975], "highest_polar_longitudinal_frequency_cm-1": 1148}, "structure": {"origin_choice": 2, "cell": {"a": 6.235, "c": 5.546}, "sites": [["Sb", "4a", 0, 0.75, 0.125], ["B", "4b", 0, 0.25, 0.375], ["O", "16h", 0, 0.0735, 0.1973]], "relaxed_in": "r²SCAN", "starting_structure": "a calculated one from the Open Quantum Materials Database"}, "ground_state": {"method": "r²SCAN", "program": "dft", "energy_above_hull_meV_per_atom": 91, "magnetic_order": "none"}, "notes_on_the_results": {"notes": ["Of the 7.77 that the ions add to the mean permittivity, 4.03 comes from the vibration at 286 cm⁻¹ (kinetic energy 59% O and 35% Sb), 1.80 from that at 416 cm⁻¹ (62% O and 36% Sb) and 1.14 from that at 807 cm⁻¹ (76% B and 24% O). The polar vibrations' mean frequency, weighted by what each adds and taken over inverse squares, is 351 cm⁻¹.", "The lowest optical vibration's kinetic energy is 100% O, and the highest one's 100% O.", "The structure's symmetry forbids piezoelectricity."]}, "run_times": {"this_property": ["r²SCAN DFPT Γ-point phonons, permittivity and Born charges with their ground state (12 atoms, 5×5×5 k-mesh, further k-points of its own for the field's response): 40 s on 16 vCPUs (Intel Xeon)."]}}